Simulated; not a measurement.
{"formula": "HfCo6As4", "space_group": "P-6m2", "property": "Bader charges", "method": {"name": "r²SCAN, with Bader's analysis of the density", "program": "our DFT code", "known_error": "In our tests on over 100 crystals, our DFT code's and VASP's mean charges of an element differed by 0.01 e in the median, and by about 0.3 e at most, in perchlorates, where our DFT code's match a calculation with all the electrons."}, "notes": ["Sites are numbered by element in the order of the structure's list, and are given only where an element's atoms differ by 0.05 e or more.", "A Bader charge is not an oxidation state: in a salt it's usually smaller, and in an alloy it also counts how the atoms share the space.", "Our own script averages the atoms' charges, and gives any maximum of the density on a bond between two like atoms of a non-metal or metalloid to those atoms.", "Electrons between the atoms, as in an electride, count as an atom's unless the density has a maximum there.", "The values leave out spin–orbit coupling.", "The remaining notes are on the crystal's structure and ground state.", "r²SCAN puts the magnetic metals Cr, Fe and Co too low in energy beside many of their compounds, so one that has been made can seem unstable, most of all where that element is among its competing phases.", "r²SCAN can give a metal moments that are too large, or that the real one lacks, and can choose the wrong order."], "caution": "The crystal's structure or ground state is in some doubt; see the notes after the results.", "values": {"mean_charges_e": {"Hf": 1.78, "Co": 0.09, "As": -0.58}, "charges_of_unlike_sites_e": {"Co1": 0.2, "Co2": -0.02, "As1": -0.48, "As2": -0.61}, "mean_basin_volumes_Å3": {"Hf": 13.5, "Co": 11.0, "As": 15.6}}, "structure": {"cell": {"a": 6.758, "c": 3.597}, "sites": [["Hf", "1a", 0, 0, 0], ["Co", "3j", 0.5331, 0.4669, 0], ["Co", "3k", 0.1991, 0.8009, 0.5], ["As", "1c", "1/3", "2/3", 0], ["As", "3k", 0.8135, 0.1865, 0.5]], "relaxed_in": "r²SCAN", "starting_structure": "a calculated one from the Alexandria database"}, "ground_state": {"method": "r²SCAN", "program": "our DFT code", "energy_above_hull_meV_per_atom": 75, "magnetic_order": "antiferromagnetic", "kind_of_order_is_decided_in_this_method": false}, "notes_on_the_results": {"notes": ["The remaining notes are on the crystal's structure and ground state.", "The magnetic order is undecided, since the lowest states are too close to rank with confidence.", "In its magnetic order, a distortion shifts atoms by up to 0.02 Å, which is averaged out in the structure that is given."]}, "run_times": {"this_property": ["Our DFT code, r²SCAN single point with Bader charges (22 atoms, 448 k-points, spin-polarised): 3.6 min on 16 vCPUs (AMD EPYC)."]}}